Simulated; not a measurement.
{"formula": "BaEu2ZnO5", "space_group": "Pnma", "property": "relaxed structure and ground state", "method": {"name": "r²SCAN+D3", "program": "dft", "in_general": "The crystal is relaxed with density functional theory in a plane-wave PAW code, using r²SCAN+D3, with spin. That is r²SCAN, a meta-GGA functional, with the D3(BJ) correction for dispersion forces. DFT starts from a learned potential's guess (PET-MAD or PET-OMat) where that lies near the starting structure, and from the starting structure too where the guess goes far. A few collinear magnetic orders are tried wherever a moment survives, and the relaxation keeps the starting symmetry unless such an order lowers it. All this is at 0 K, for perfectly ordered crystals, without zero-point energy, spin–orbit coupling or a Hubbard U. D3 adds an attraction between pairs of atoms, whose strength goes by their elements and their numbers of neighbours. It is used with Becke–Johnson damping and without its three-body term. D4 has one, but its pair terms differ too, since they depend on charges and have other fitted numbers. In the binding between layers, chains or molecules, that difference outweighed the triples in about half of 38 crystals that we compared. For some elements the pairs' strength can change abruptly with the number of neighbours, which put steps of up to 75 meV per atom in the energies of their measured crystals as we scaled the cells. Such steps turned up with Cr, Mn, Fe, Co, Ni, Ge, Mo, Tc, Ru, Pd, In, Sn, W, Re, Tl and Pb, though seldom with some of them.", "caveats": ["r²SCAN puts Eu's filled 4f levels too high, which narrows the gap of a compound of divalent Eu or closes it, and its volume can be 5% too small. It also binds trivalent Eu too weakly, by about 0.6 eV for each Eu atom beyond its usual error, in our test against measurement."]}, "notes": ["r²SCAN puts Eu's filled 4f levels too high, which narrows the gap of a compound of divalent Eu or closes it, and its volume can be 5% too small. It also binds trivalent Eu too weakly, by about 0.6 eV for each Eu atom beyond its usual error, in our test against measurement."], "caution": "Some of these results are doubtful; see the notes after them.", "values": {"volume_Å3_per_atom": 14.32, "density_g_per_cm3": 7.56, "formation_energy_eV_per_atom": -2.808, "band_gap_eV": 0.25, "least_direct_gap_eV": 0.29, "magnetic_order": "ferromagnetic", "net_spin_moment_μB_per_formula_unit": 12.0, "largest_atomic_spin_moment_μB": 5.97}, "structure": {"cell": {"a": 12.483, "b": 5.76, "c": 7.168}, "sites": [["Ba", "4c", 0.0995, 0.25, 0.0732], ["Eu", "4c", 0.209, 0.25, 0.6174], ["Eu", "4c", 0.4262, 0.25, 0.8954], ["Zn", "4c", 0.3502, 0.25, 0.3055], ["O", "4c", 0.4016, 0.25, 0.5657], ["O", "8d", 0.0652, 0.5052, 0.6699], ["O", "8d", 0.2252, 0.0041, 0.3536]], "relaxed_in": "r²SCAN+D3", "starting_structure": "a measured one from the Crystallography Open Database", "before_relaxation": {"space_group": "Pnma", "cell": {"a": 12.536, "b": 5.791, "c": 7.179}, "sites": [["Ba", "4c", 0.0991, 0.25, 0.0762], ["Eu", "4c", 0.2075, 0.25, 0.6182], ["Eu", "4c", 0.4253, 0.25, 0.8977], ["Zn", "4c", 0.3503, 0.25, 0.3092], ["O", "4c", 0.4022, 0.25, 0.5833], ["O", "8d", 0.0632, 0.5052, 0.6662], ["O", "8d", 0.2216, 0.0025, 0.353]]}}, "measured": ["Measured at an unlisted temperature: a = 12.536 Å, b = 5.791 Å and c = 7.179 Å (Kaduk et al., Journal of Research of the National Institute of Standards and Technology, 1999; COD 1521348). The relaxed volume is 1.1% smaller. In the measured cell, the relaxed fractional coordinates put every atom within 0.13 Å of its measured place."], "notes_on_the_results": {"notes": ["Relaxed BaEu₂ZnO₅: space group Pnma, 36 atoms in the primitive cell, 14.32 Å³ per atom, 7.56 g/cm³", "Neighbours: Ba has 11 O at 2.66 to 3.27 Å and 1 Zn at 3.23 Å. Eu1 and Eu2 have 7 O at 2.32 to 2.43 Å and 1 Zn at 2.85 to 3.09 Å. Zn has 5 O (1 at 1.97, 2 at 2.01 and 2 at 2.14 Å) and 2 Eu at 2.85 and 3.09 Å [ZnO₅ square pyramid]. O1 has 1 Zn at 1.97 Å, 2 Eu at 2.38 and 2.43 Å and 3 Ba (1 at 2.66 and 2 at 2.88 Å). O2 and O3 have 1 Zn at 2.01 to 2.14 Å, 3 Eu at 2.32 to 2.42 Å and 2 Ba at 2.92 to 3.27 Å. The shortest Eu–Eu distance is 3.36 Å, Ba–Eu 3.54 Å and Ba–Ba 3.95 Å.", "Formation energy: −2.808 eV per atom, from bcc Ba (space group Im-3m), distorted bcc Eu (space group Cmme, antiferromagnetic in r²SCAN+D3), hcp Zn (space group P6_3/mmc) and O₂ molecules.", "A moment of about 6 μB marks Eu as trivalent, or nearly so. The real trivalent ion has no moment in its ground state, since its orbital moment, which is left out here, cancels its spin. r²SCAN+D3 also puts its one empty majority-spin 4f level at or just above the Fermi level, which closes any real gap or makes it far too narrow.", "Magnetism: ferromagnetic, with a net moment of 12.00 μB per formula unit (μ₀M = 1.085 T). The pairs that O bridges at over 140° are Eu–O–Eu at 4.71 Å (164°). The moments within atomic spheres, whose radii are about 0.4 of each atom's shortest bond and so grow with it, are Eu1 5.97, Eu2 5.97, O1 −0.03, O2 −0.07, O3 −0.08 μB.", "This is the lowest state found from 52 collinear starts. On the structure relaxed from parallel spins, rougher runs with fewer k-points give the states these energies in meV per Eu, by the share of pairs that are opposed: parallel, 0; all of Eu1–Eu2 at 3.36 Å, half of Eu1–Eu1 at 4.71 Å and all of Eu1–Eu2 at 5.84 Å, +1.1; all of Eu1–Eu2 at 3.36 Å, half of Eu1–Eu1 at 4.71 Å and none of Eu1–Eu2 at 5.84 Å, +1.2; all of Eu1–Eu2 at 3.36 Å, all of Eu1–Eu1 at 4.71 Å and all of Eu1–Eu2 at 5.84 Å, +1.5. With the full k-points, and relaxed only where that promised a gain, the best other state lies 1.1 meV per Eu higher. The list leaves out further states, from +1.2 up.", "Band gap (r²SCAN+D3): 0.25 eV, indirect, from the zone-boundary point k = (0, 0.5, 0) to a point near k = (0, 0.19, 0). Both edges belong to the majority spin. The least direct gap within one spin is 0.29 eV, at a point near k = (0, 0.38, 0). Here k is in the reciprocal axes of the conventional cell."], "on_the_method": {"caveats": ["A moment of about 6 μB marks Eu as trivalent, or nearly so. The real trivalent ion has no moment in its ground state, since its orbital moment, which is left out here, cancels its spin. r²SCAN+D3 also puts its one empty majority-spin 4f level at or just above the Fermi level, which closes any real gap or makes it far too narrow."]}}, "run_times": {"this_calculation": ["The learned potential PET-OMat, first guess at the structure, which DFT may not use (36 atoms): 14 s on 4 vCPUs (AMD EPYC).", "r²SCAN+D3 single point (36 atoms, 16 k-points, spin-polarised): 49 s on 4 vCPUs (AMD EPYC).", "r²SCAN+D3 single point, 59 runs (spin-polarised): from 10 s (36 atoms, 24 k-points, light settings) to 1.8 min (36 atoms, 96 k-points) on 16 vCPUs, summing to 28 min.", "r²SCAN+D3 relaxation (36 atoms, 40 k-points, spin-polarised, 6 steps): 44 s on 16 vCPUs (AMD EPYC).", "r²SCAN+D3 single point with band energies, 2 runs (36 atoms, 96 k-points, spin-polarised): 49 s (bands at 19 k-points) and 77 s (bands at 87 k-points) on 16 vCPUs (AMD EPYC).", "s-dftd3, D3 dispersion energies at several volumes (36 atoms): 2 s on 4 vCPUs (AMD EPYC).", "Together these used 8.2 vCPU-hours."]}}